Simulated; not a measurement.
{"formula": "CdTe", "space_group": "Pbca", "property": "band gap", "method": {"name": "HSE06, without phonons or spin–orbit coupling, but for the values that name the coupling", "program": "dft", "known_error": "In our tests on 150 semiconductors to which it gave 1 to 4 eV, HSE06 missed the measured gap by 0.3 eV on average, and was up to about 1 eV too narrow in ionic ones."}, "notes": ["The change that spin–orbit coupling makes to the gap is from HSE06 made self-consistent with it.", "HSE06's band edges weren't searched for again with the coupling, so its gap with that may really be narrower.", "In our tests on 16 gaps under 4 eV, HSE06 with the coupling was 0.2 eV narrower than measured on average, and it can be 1 eV narrower in an ionic crystal."], "caution": "The crystal's structure or ground state is in some doubt; see the notes after the results.", "values": {"band_gap_eV": 1.67, "gap_type": "direct", "valence_top_at": "Γ", "conduction_bottom_at": "Γ", "least_direct_gap_eV": 1.67, "band_gap_with_spin_orbit_eV": 1.41, "least_direct_gap_with_spin_orbit_eV": 1.41}, "measured": ["Measured on CdTe (cubic, F-43m): band gap 1.45 eV.", "Measured on CdTe (F-43m): band gap 1.47 eV (300 K).", "Measured on CdTe (zincblende, F-43m): band gap 1.4 eV.", "Measured on CdTe (β, F-43m): band gap 1.44 eV (300 K).", "Measured on CdTe (phase not stated): band gap 1.5 eV (bulk crystal).", "Measured on CdTe (zinc blende, F-43m): band gap 1.5 eV."], "structure": {"cell": {"a": 7.457, "b": 9.332, "c": 8.033}, "sites": [["Cd", "8c", 0.1357, 0.1504, 0.1057], ["Te", "8c", 0.2384, 0.611, 0.4313]], "relaxed_in": "r²SCAN+rVV10", "starting_structure": "a calculated one from the Alexandria database"}, "ground_state": {"method": "r²SCAN+rVV10", "program": "dft", "energy_above_hull_meV_per_atom": 53, "band_gap_eV": 1.3, "band_gap_with_spin_orbit_eV": 1.09, "magnetic_order": "none"}, "notes_on_the_results": {"notes": ["The remaining notes are on the crystal's structure and ground state.", "The crystal's relaxation moved far from the starting structure.", "The crystal lies 53 meV per atom above another structure of this formula, a measured one (COD 9008840) in space group F-43m.", "The ground state's band edges weren't searched for again with spin–orbit coupling, so its gap with that may be too wide."]}, "run_times": {"this_property": ["HSE06 single point with band energies (16 atoms, 36 k-points, bands at 2 k-points): 43 s on 32 vCPUs (AMD EPYC).", "HSE06 single point (16 atoms, 8 k-points): 12 s on 16 vCPUs (AMD EPYC).", "HSE06+SOC single point (16 atoms, 8 k-points): 48 s on 32 vCPUs (AMD EPYC).", "Together these used 52 vCPU-minutes."]}}